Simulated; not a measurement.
{"formula": "Ca2PdAu3Ga4", "space_group": "P-4m2", "property": "relaxed structure and formation energy", "method": {"name": "r²SCAN", "program": "our DFT code", "known_error": "On alloys and other crystals with few anions or none in our tests, it missed measured formation enthalpies by 0.05 eV per atom and volumes by 1.5% on average. Its competing phases and elements may have used any of our builds. Put on one zero, their energies agreed within 0.13 meV per atom in nine of ten, but about one magnetic run in fifty ended in another state."}, "notes": ["The values with spin–orbit coupling rest on a further run, with no atom moved. All the others leave it out. In our tests on six compounds, our DFT code and VASP differed by 0.01 eV per atom on average in the coupling's effect on the formation energy.", "The hull is built from a list of measured and predicted phases of these elements, in the same method. Most of those were relaxed by a learned potential and then loosely by DFT, which in a few left the potential's cell as it was.", "In our tests the cohesive energies of 22 transition metals missed by 0.4 eV per atom on average, and a compound carries its elements' errors in proportion.", "The states at the Fermi level are averaged over about 0.1 eV.", "A label such as Au1 counts that element's sites, in the structure's order.", "The formation energy is relative to fcc Ca, fcc Pd (ferromagnetic in r²SCAN, unlike the real metal; the moments lower that metal by about 10 meV per Pd atom), fcc Au and α-Ga.", "Our list of phases has no other structure of this formula, so none was compared."], "structure": {"cell": {"a": 4.274, "c": 10.84}, "sites": [["Ca", "2g", 0, 0.5, 0.2488], ["Pd", "1a", 0, 0, 0], ["Au", "1b", 0.5, 0.5, 0], ["Au", "2g", 0, 0.5, 0.6398], ["Ga", "1c", 0.5, 0.5, 0.5], ["Ga", "1d", 0, 0, 0.5], ["Ga", "2g", 0, 0.5, 0.8725]], "relaxed_in": "r²SCAN", "before_relaxation": {"source": "a calculated one from the Alexandria database", "space_group": "P-4m2", "cell": {"a": 4.227, "c": 11.407}, "sites": [["Ca", "2g", 0, 0.5, 0.2465], ["Pd", "1a", 0, 0, 0], ["Au", "1b", 0.5, 0.5, 0], ["Au", "2g", 0, 0.5, 0.6453], ["Ga", "1c", 0.5, 0.5, 0.5], ["Ga", "1d", 0, 0, 0.5], ["Ga", "2g", 0, 0.5, 0.8693]]}}, "values": {"formation_energy_eV_per_atom": -0.653, "energy_above_hull_meV_per_atom": 13, "cohesive_energy_eV_per_atom": 3.64, "band_gap_eV": 0.0, "states_at_fermi_level_per_eV_per_atom": 0.4, "unenhanced_sommerfeld_coefficient_mJ_per_K2_per_mol_of_atoms": 0.94, "density_g_per_cm3": 8.86, "volume_Å3_per_atom": 19.81, "magnetic_order": "none", "formation_energy_with_spin_orbit_eV_per_atom": -0.671, "band_gap_with_spin_orbit_eV": 0.0, "states_at_fermi_level_with_spin_orbit_per_eV_per_atom": 0.41, "dimensions_of_bonding": 3, "is_polar": false, "nearest_neighbours_Å": {"Au–Ga": 2.52, "Pd–Ga": 2.55, "Ca–Au": 3.25}, "neighbours": {"Ca": "6 Au (4 at 3.25 and 2 at 3.44 Å), 8 Ga (4 at 3.30 and 4 at 3.46 Å) and 2 Pd at 3.44 Å", "Pd": "4 Ga at 2.55 Å, 4 Au at 3.02 Å and 4 Ca at 3.44 Å [distorted cuboctahedron]", "Au1": "4 Ga at 2.55 Å, 4 Pd at 3.02 Å and 4 Ca at 3.44 Å [distorted cuboctahedron]", "Au2": "5 Ga (1 at 2.52 and 4 at 2.62 Å) and 4 Ca at 3.25 Å", "Ga1 and Ga2": "4 Au at 2.62 Å, 4 Ga at 3.02 Å and 4 Ca at 3.46 Å [distorted cuboctahedron]", "Ga3": "3 Au (1 at 2.52 and 2 at 2.55 Å), 2 Pd at 2.55 Å and 4 Ca at 3.30 Å"}, "lowest_mixture_of_other_formulas": [{"formula": "Ca3Au4Ga4", "space_group": "Immm", "share_of_atoms": 0.55, "formation_energy_eV_per_atom": -0.697, "structure_is_from": "Alexandria"}, {"formula": "CaAu2Ga2", "space_group": "P4/nmm", "share_of_atoms": 0.25, "formation_energy_eV_per_atom": -0.605, "structure_is_by_analogy": true}, {"formula": "PdGa", "space_group": "P2_13", "share_of_atoms": 0.2, "formation_energy_eV_per_atom": -0.656, "structure_is_from": "the Materials Project"}], "energy_above_that_mixture_meV_per_atom": 13}, "notes_on_the_results": {"notes": ["DFT reaches this structure both by itself and after a learned potential has taken the relaxation's first steps. No distortion of lower symmetry was looked for, except any that an order of spins or orbitals brings, so the crystal may be unstable against one.", "No lower state came from starting with parallel spins."]}, "run_times": {"relaxation_and_ground_state": ["The learned potential PET-MAD, first guess at the structure, which DFT may not use (10 atoms): 14 s on 4 vCPUs (AMD EPYC).", "Our DFT code, r²SCAN single point, 6 runs (10 atoms): from 14 s (192 k-points, light settings) to 32 s (432 k-points) on 4 vCPUs (AMD EPYC), summing to 2.3 min.", "Our DFT code, r²SCAN relaxation, 2 runs (10 atoms): 18 s (196 k-points, 8 steps) and 21 s (432 k-points, 5 steps) on 16 vCPUs (AMD EPYC).", "Our DFT code, r²SCAN relaxation, 2 runs (10 atoms, 100 k-points): 17 s (2 steps) and 28 s (6 steps) on 4 vCPUs (AMD EPYC).", "Our DFT code, r²SCAN single point with band energies (10 atoms, 256 k-points, bands at 130 k-points): 25 s on 16 vCPUs (AMD EPYC).", "Our DFT code, r²SCAN single point with density of states (10 atoms, 147 k-points, 1,176-point k-mesh for the density of states): 16 s on 16 vCPUs (AMD EPYC).", "Our DFT code, r²SCAN+SOC single point with density of states (10 atoms, 147 k-points, 1,176-point k-mesh for the density of states): 50 s on 16 vCPUs (AMD EPYC).", "Together these used 48 vCPU-minutes."]}}